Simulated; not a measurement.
{"molecule": "GeHI", "what": "The cross section and rate for the ionisation of iodogermylene by electrons, with its polarisability, in the gas", "formula": "HGeI", "about": "Each species is calculated as one molecule in vacuum, in its lowest form found. Molecules are chosen to fill series, and some have never been made.", "series": ["The ions of MHI, in the gas", "The ions of GeIX, in the gas", "The ions of GeHX, in the gas", "The ions of GeHₙI, in the gas", "The ions of GeH₂₋ₙIₙ, in the gas", "The ions of GeHIₙ, in the gas"], "method": {"structure": "The lowest form found of the neutral, a singlet, from starts that the learned potential OrbMol-v2 proposed. It was relaxed in ωB97X-D3(BJ), in PySCF.", "cross_section": "The binary-encounter-Bethe (BEB) model of Kim and Rudd (Phys. Rev. A 50, 3954), a formula with no fitted constant, on the binding and kinetic energies of Hartree–Fock orbitals from PySCF 2.15.1. Those are in def2-TZVP. The level with the largest share (94%) of the orbital that ωB97X-D3(BJ)'s ion lacks is moved to ωB97M-V's vertical ionisation energy, as is any that lies above that, and the others keep Hartree–Fock's energies, which are often too deep. The rates depend strongly on those levels, so they're rougher than the peak. It's the total over all the ions that a collision gives, but leaves out excitation followed by autoionisation. Orbitals of like energies are listed together. Atoms beyond Ne have that basis uncontracted, and SBKJC core potentials, after Huo and Kim (Chem. Phys. Lett. 319, 576). Ionisation from those cores is left out.", "on_G₀W₀'s_levels": "The same sum, on ωB97X-D3(BJ)'s orbitals in that basis, with their binding energies from PySCF's G₀W₀ (density-fitted, by analytic continuation), and with no level moved. Each estimates a band of the photoelectron spectrum, without spin–orbit coupling, though beyond about 20 eV a real band often breaks up into satellites. Levels that DFT puts deeper than 40 eV only keep DFT's energies, and are marked so. A level's make-up is Löwdin's, in the free atoms' orbitals.", "dipole_and_polarisability": "ωB97M-V without its VV10 term, in PySCF, with all electrons in x2c-TZVPPall and diffuse functions. The polarisability is the electronic part alone, from the dipole in small static fields."}, "checks_against_measurements": ["On 13 measured peak cross sections of main-group molecules (etchants, CO2 and halides of Si, Ga, Ge and Sn), BEB on Hartree–Fock's levels is off by a mean of 1.54 Å² (20.6%), and it misses the limits that were set beforehand (20% in values, 50% in their differences, and 85% of those with the right sign). Its mean signed error is -9.8%, and its largest is 3.71 Å². Its differences between related molecules are 38% off, and 10 of the 11 that are clearly not zero have the right sign. On those 13, BEB on G₀W₀'s levels is off by 22.7%, and misses the limits too. On 7 more (alcohols, oxides of nitrogen and C2H2), which are too few to judge, the two are off by 12.5% and 20.6%, or 16.1% and 19.5% with a rough value for SiMe4.", "The rates, and the cross sections away from the peak, aren't checked.", "On 240 measured photoelectron bands up to 20 eV, of 50 small closed-shell molecules with no metal (matched in order), G₀W₀ is off by a mean of 0.24 eV (1.6%) and at most 1.0 eV, which passes the limit of 3% that was set beforehand. On 58 measured first bands of closed shells, many with heavy atoms, G₀W₀ is off by a mean of 0.15 eV (1.3%) and at most 0.5 eV, which passes the limit of 3% that was set beforehand. Radicals' aren't checked.", "On 16 measured polarisabilities (of hydrides, halides, three metallocenes and OsO4), ωB97M-V is off by a mean of 0.31 Å³ (3.6%), which passes the limit of 6% that was set beforehand, as do its trends. It had no case like this one, so this counts as unchecked."], "vertical_ionisation_energy_eV": {"ωB97M-V": 9.04, "PBE0-D3(BJ)": 8.91, "r²SCAN-D4": 8.86, "B2GP-PLYP-D3(BJ)": 8.96, "CCSD(T)": 9.04}, "Hartree–Fock_orbitals_[binding_eV,kinetic_eV,electrons]": [[9.1, 13.4, 2, "moved to the ionisation energy"], [10.4, 12.3, 4], [12.1, 12.6, 2], [18.2, 9.9, 2], [24.4, 9.4, 2]], "BEB_cross_section_Å²": {"10 eV": 0.254, "12 eV": 1.39, "15 eV": 3.45, "20 eV": 5.95, "30 eV": 8.64, "50 eV": 9.88, "70 eV": 9.56, "100 eV": 8.61, "200 eV": 6.12, "500 eV": 3.3, "1000 eV": 1.93}, "its_peak": {"eV": 51, "Å²": 9.89}, "BEB_rate_coefficient_for_Maxwellian_electrons_m³_per_s": {"kT = 2 eV": {"value": 6.4e-16, "with_the_methods'_highest_and_lowest_ionisation_energies": [6.4e-16, 6.9e-16]}, "kT = 3 eV": {"value": 4.3e-15, "with_the_methods'_highest_and_lowest_ionisation_energies": [4.3e-15, 4.5e-15]}, "kT = 5 eV": {"value": 2.3e-14, "with_the_methods'_highest_and_lowest_ionisation_energies": [2.3e-14, 2.4e-14]}, "kT = 10 eV": {"value": 9.4e-14, "with_the_methods'_highest_and_lowest_ionisation_energies": [9.4e-14, 9.6e-14]}}, "on_G₀W₀'s_levels": {"G₀W₀_levels_[binding_eV,kinetic_eV,electrons,make-up]": [[9.1, 13.9, 2, "50% I 5p, 25% Ge 4p"], [10.2, 12.4, 4, "80% I 5p"], [11.7, 12.7, 2, "41% I 5p, 31% Ge 4p"], [16.8, 9.9, 2, "57% Ge 4s"], [21.3, 9.6, 2, "81% I 5s"]], "BEB_cross_section_Å²": {"10 eV": 0.239, "12 eV": 1.51, "15 eV": 3.65, "20 eV": 6.28, "30 eV": 9.15, "50 eV": 10.4, "70 eV": 10.0, "100 eV": 9.0, "200 eV": 6.38, "500 eV": 3.43, "1000 eV": 2.0}, "its_peak": {"eV": 50, "Å²": 10.4}, "BEB_rate_coefficient_for_Maxwellian_electrons_m³_per_s": {"kT = 2 eV": 6.8e-16, "kT = 3 eV": 4.6e-15, "kT = 5 eV": 2.4e-14, "kT = 10 eV": 9.9e-14}, "agreement": "Its first level, at 9.08 eV, is within 1% of ωB97M-V's vertical ionisation energy without its spin–orbit shift. Its peak is 5% above that on Hartree–Fock's levels, and its rate at kT = 3 eV is 6% above theirs."}, "in_ωB97M-V": {"dipole_moment_D": 1.71, "mean_polarisability_Å³": 10.6}, "atoms_in_ωB97X-D3(BJ)_Å": "Ge 0.000 0.000 0.000; H -1.266 -0.933 0.219; I 1.117 -1.647 -1.533", "run_times": ["ωB97X-D3(BJ) relaxations of a neutral species, with its vibrations, and its single points in four functionals and with spin–orbit coupling, and its ions at that structure, its Hartree–Fock orbitals and its dipole in small fields, in PySCF (3 atoms): 165 s on 4 vCPUs (Intel Xeon).", "ωB97X-D3(BJ) single points of a neutral and its cation, with the neutral's Hartree–Fock orbitals and G0W0 levels, in PySCF (3 atoms): 24 s on 4 vCPUs (Intel Xeon)."]}